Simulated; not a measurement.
{"formula": "PtSi3As2", "space_group": "P1", "property": "point defect", "of": {"defect": "interstitial H"}, "method": {"name": "HSE06 supercell at one k-point, with the atoms held where r²SCAN left them after a search in PBEsol, and corrected for its size", "program": "VASP 6.6.1, with our DFT code for the band gap and the permittivities, and pydefect 0.10.1 for the correction", "known_error": "Hydrogen's levels were 0.09 eV from measured ones on average in eight semiconductors."}, "notes": ["Charges from +1 to −1 were calculated, in a supercell of 48 atoms whose images lie 10.0 Å apart. There, at one mean-value k-point, away from Γ, VASP relaxed 15 defect structures with PBEsol, and then, with r²SCAN, the best at each charge that the defect held. A relaxation stops, often at its first step in the second functional, once it is predicted to gain under 4 meV more in the first or 8 meV in the second, and that gain is counted. One that runs out of steps may have up to 50 meV left. The size correction (after Kumagai and Oba) uses a static permittivity of 19 to 22 by axis.", "VASP then ran HSE06 on three of the defect's structures and on the perfect cell, with the atoms held. Those are the states that were stable in r²SCAN or might become so, and the hybrid hasn't tested any other charge. The valence-band top is the perfect cell's highest level, moved by r²SCAN's step from its k-point to the true top, and the gap of 0.8 eV is HSE06's by our DFT code. These values leave out spin–orbit coupling, which hardly changes the ground state's gap.", "This method can miss carriers that trap themselves on low-spin Co in its oxides, so it may miss one on Pt here, and a shallow level may in truth be deep.", "Only its likeliest places were calculated, so a lower one may have been missed. Only the nearest neighbours are listed, so longer bonds may be left out.", "A shallow level's depth isn't the hybrid's own, since the model takes its mass and permittivity from the study in r²SCAN."], "structure": {"cell": {"a": 4.981, "b": 5.672, "c": 8.334, "alpha": 91.86, "beta": 93.25, "gamma": 108.06}, "sites": [["Pt", "1a", 0, 0, 0], ["Pt", "1a", 0.1417, 0.277, 0.428], ["Si", "1a", 0.1945, 0.7468, 0.8361], ["Si", "1a", 0.3239, 0.0518, 0.2341], ["Si", "1a", 0.4845, 0.312, 0.6563], ["Si", "1a", 0.7251, 0.6182, 0.102], ["Si", "1a", 0.8125, 0.2491, 0.1872], ["Si", "1a", 0.8188, 0.9044, 0.5021], ["As", "1a", 0.3373, 0.4081, 0.9124], ["As", "1a", 0.4394, 0.6853, 0.3144], ["As", "1a", 0.6402, 0.9866, 0.7515], ["As", "1a", 0.9402, 0.5613, 0.5942]], "relaxed_in": "r²SCAN", "starting_structure": "a calculated one from the Alexandria database"}, "values": {"host_band_gap_eV": 0.76, "stable_charges": [1, 0], "transition_levels": [{"charges": "+1/0", "above_valence_band_eV": 0.76, "below_conduction_band_eV": 0.0, "kind": "shallow donor"}]}, "ground_state": {"method": "r²SCAN", "program": "our DFT code", "energy_above_hull_meV_per_atom": 0, "magnetic_order": "none"}, "notes_on_the_results": {"notes": ["As the Fermi level rises through the gap, the defect's charge goes from +1 to 0. (+1/0) is shallow: no deeper state of its electron was found, and a hydrogen-like model with a calculated band mass of 0.24 free-electron masses binds it by under 0.01 eV. No negative state was found to be stable in the gap (though the crossing (+1/−1) lies only 0.03 eV inside the conduction band).", "Counting from the valence-band top, the study from r²SCAN's energies, in the same gap, has (+1/0) shallow, under 0.01 eV from the conduction-band bottom by a hydrogen-like model.", "At a charge of +1, it has 1 Si at 1.57 Å and 1 Pt at 1.72 Å.", "The remaining notes are on the crystal's structure and ground state.", "At its size, the gap in r²SCAN is typically 20 to 40% too narrow, by our tests, and can be under half the real one."]}, "run_times": {"this_property": ["Our DFT code, r²SCAN single point (12 atoms, 48 k-points): 9 s on 4 vCPUs (AMD EPYC).", "Our DFT code, HSE06 single point with band energies (12 atoms, 80 k-points, bands at 9 k-points): 7.0 min on 16 vCPUs (Intel Xeon).", "Our DFT code, r²SCAN single point with band energies (12 atoms, 90 k-points, bands at 4 k-points): 41 s on 4 vCPUs (Intel Xeon).", "Our DFT code, r²SCAN DFPT Γ-point phonons, permittivity and Born charges with their ground state (12 atoms, 120 k-points, further k-points of its own for the field's response): 4.0 min on 16 vCPUs (AMD EPYC).", "pydefect, finite-size charge corrections, 17 runs: 2 to 3 s each on 4 vCPUs (AMD EPYC), summing to 36 s.", "Its runs, timed or not, include those on the perfect crystal, and the semilocal search for the defect's structures."]}}